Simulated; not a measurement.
{"formula": "Ni4GaB", "space_group": "Immm", "property": "relaxed structure and formation energy", "method": {"name": "r²SCAN", "program": "dft", "known_error": "On alloys and other crystals with few anions or none in our tests, it missed measured formation enthalpies by 0.05 eV per atom and volumes by 1.5% on average. Its competing phases and elements may have used any of our builds. Put on one zero, their energies agreed within 0.13 meV per atom in nine of ten, but about one magnetic run in fifty ended in another state."}, "notes": ["A learned potential took the relaxation's first steps, and DFT finished it. No distortion of lower symmetry was looked for, except any that an order of spins or orbitals brings, so the crystal may be unstable against one.", "The hull is built from a list of measured and predicted phases of these elements, in the same method. Most of those were relaxed by a learned potential and then loosely by DFT, which in a few left the potential's cell as it was.", "In our tests the cohesive energies of 22 transition metals missed by 0.4 eV per atom on average, and a compound carries its elements' errors in proportion.", "The states at the Fermi level are averaged over about 0.1 eV.", "A label such as Ni1 counts that element's sites, in the structure's order.", "Our list of phases has no other structure of this formula, so none was compared."], "values": {"formation_energy_eV_per_atom": -0.271, "energy_above_hull_meV_per_atom": 60, "cohesive_energy_eV_per_atom": 4.88, "band_gap_eV": 0.0, "states_at_fermi_level_per_eV_per_atom": 0.58, "unenhanced_sommerfeld_coefficient_mJ_per_K2_per_mol_of_atoms": 1.36, "density_g_per_cm3": 8.53, "volume_Å3_per_atom": 10.23, "magnetic_order": "none", "dimensions_of_bonding": 3, "is_polar": false, "nearest_neighbours_Å": {"B–B": 1.7, "Ni–B": 1.92, "Ni–Ga": 2.46}, "neighbours": {"Ni1": "2 B at 1.92 Å (83° apart), 7 Ni (1 at 2.28, 2 at 2.47 and 4 at 2.52 Å) and 2 Ga at 2.46 Å", "Ni2": "2 B at 2.38 Å, 8 Ni (2 at 2.47, 2 at 2.56 and 4 at 2.60 Å) and 4 Ga (2 at 2.55 and 2 at 2.58 Å)", "Ni3": "2 B at 2.07 Å (49° apart), 3 Ga (1 at 2.46 and 2 at 2.61 Å) and 8 Ni at 2.50 to 2.69 Å", "Ga": "12 Ni at 2.46 to 2.61 Å [anticuboctahedron]", "B": "1 B at 1.70 Å and 8 Ni (2 at 1.92, 4 at 2.07 and 2 at 2.38 Å)"}, "shortest_distances_of_other_pairs_Å": {"Ga–Ga": 3.57}, "lowest_mixture_of_other_formulas": [{"formula": "Ni20Ga3B6", "space_group": "Fm-3m", "share_of_atoms": 0.806, "formation_energy_eV_per_atom": -0.319, "structure_is_from": "the Materials Project"}, {"formula": "Ni13Ga9", "space_group": "C2/m", "share_of_atoms": 0.153, "formation_energy_eV_per_atom": -0.376, "structure_is_from": "the Materials Project"}, {"formula": "NiGa", "space_group": "P6/mmm", "share_of_atoms": 0.042, "formation_energy_eV_per_atom": -0.402, "structure_is_by_analogy": true}], "energy_above_that_mixture_meV_per_atom": 60}, "structure": {"cell": {"a": 4.265, "b": 5.152, "c": 11.176}, "sites": [["Ni", "4g", 0, 0.2789, 0], ["Ni", "4i", 0, 0, 0.1795], ["Ni", "8l", 0, 0.2429, 0.3797], ["Ga", "4j", 0.5, 0, 0.3054], ["B", "4e", 0.3002, 0, 0]], "relaxed_in": "r²SCAN", "before_relaxation": {"source": "a calculated one from the Alexandria database", "space_group": "Immm", "cell": {"a": 4.304, "b": 5.245, "c": 11.255}, "sites": [["Ni", "4g", 0, 0.2794, 0], ["Ni", "4i", 0, 0, 0.179], ["Ni", "8l", 0, 0.2429, 0.3803], ["Ga", "4j", 0.5, 0, 0.3051], ["B", "4e", 0.2998, 0, 0]]}}, "notes_on_the_results": {"notes": ["The formation energy is relative to ferromagnetic fcc Ni, α-Ga and α-rhombohedral B.", "The NiGa in the mixture lies 41 meV per atom below a measured form, which is in space group Pm-3m (COD 1523760).", "No lower state came from starting with parallel or opposed spins."]}, "run_times": {"relaxation_and_ground_state": ["The learned potential PET-OMat, first guess at the structure, which DFT may not use (12 atoms): 10 s on 4 vCPUs (AMD EPYC).", "r²SCAN single point, 9 runs (12 atoms): from 10 s (256 k-points, light settings) to 28 s (256 k-points, spin-polarised, light settings) on 4 vCPUs (AMD EPYC), summing to 2.6 min.", "r²SCAN single point, 3 runs (12 atoms): from 7 s (768 k-points) to 12 s (256 k-points, spin-polarised, light settings) on 16 vCPUs (AMD EPYC), summing to 30 s.", "r²SCAN relaxation (12 atoms, 320 k-points, 6 steps): 10 s on 16 vCPUs (AMD EPYC).", "r²SCAN single point with band energies (12 atoms, 432 k-points, bands at 326 k-points): 13 s on 16 vCPUs (AMD EPYC).", "Together these used 25 vCPU-minutes."]}}